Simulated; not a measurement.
{"material": "amorphous SiO₂/largely crystalline HfO₂ with an oxide layer of 75% Po and 25% Ga", "family": "dipole layers between amorphous silica and largely crystalline hafnia", "design": {"dopant": "Po", "codopant": "Ga", "share": 25}, "added_cations_1e14_per_cm2": {"Ga": 1.81, "Po": 5.44}, "method": "Learned potentials made this structure. NEP89 quenched the two films, and PET-MAD relaxed them, and then, with every mass set to 25 u, melted the middle of the stack at 5000 K, held it at 3200 K for 4.5 ps, cooled it to 1400 K in 9 ps and then to 100 K, and relaxed it. r²SCAN at 500 eV (PAW, Γ point, dipole correction) then relaxed it for up to 12 steps, towards 0.12 eV/Å. Atoms tagged 0 stayed where the potentials put them, and those tagged 2 moved as one body. The undoped stacks' and crystalline oxides' values were calculated beforehand in the DFT code, with the same PAW files. A threshold shift is the vacuum step of a blank, which is the same stack with a layer of HfO₂, less this stack's.", "check_against_measurements": "This method missed its check: for six elements, differences between mean shifts were 0.32 V off, where 0.25 was allowed and predicting no change gives 0.44. That supports a large change's direction, and not its size. The other quantities are unchecked. No measured shift was compared for Ga. No measured shift was compared for Po.", "limits": "There is no silicon channel, gate metal or fixed charge, and the layer was put at the interface by hand. The potentials have no explicit long-range electrostatics. PET-MAD's energies favour large dipoles more than r²SCAN's do, so it probably exaggerates differences between layers. The slab's free faces can set its gap. The melt's height is fixed by an assumed volume for each oxide, which the added thickness mostly repeats.", "note": "This is one small glass. Its step scatters from glass to glass by 0.6 to 1.2 V, depending on the layer, so only the mean of many is a prediction. A state's shares are as the DFT code divides it among the atoms, and another division would give other shares.", "zero_of_the_shifts": "The blank only adds HfO₂ to HfO₂, which should shift nothing, yet its vacuum step lies 0.26 ± 0.05 V from that of the stack with no layer, for an unknown cause. So the zero of these shifts is unsure by about that much, and those from the blank were mostly more negative than the measured ones.", "threshold_shift_of_all_cells_V": {"mean": -0.705, "standard_error": 0.066, "cells": 123, "mean_from_the_stack_with_no_layer": -0.446}, "r2SCAN": {"vacuum_step_hafnia_less_silica_eV": -0.255, "slab_gap_eV": 2.929, "highest_filled_state_shares": {"O": 0.95, "Si": 0.0, "Hf": 0.05, "Po": 0.0, "Ga": 0.0}, "lowest_empty_state_shares": {"O": 0.47, "Si": 0.02, "Hf": 0.02, "Po": 0.49, "Ga": 0.0}, "threshold_shift_V": -0.519, "largest_force_left_eV_per_angstrom": 0.361, "dopants": {"Ga": {"effective_coordination_number": 4.32, "oxygen_bond_angstrom": 1.884, "share_of_its_oxygens_on_Si": 0.22, "share_of_its_oxygens_on_Hf": 0.78}, "Po": {"effective_coordination_number": 3.9, "oxygen_bond_angstrom": 2.101, "share_of_its_oxygens_on_Si": 0.26, "share_of_its_oxygens_on_Hf": 0.65}}, "Si_O_Si_bridges": 42, "oxygens_on_one_Si": 12, "O_O_bonds": 0}, "structure_from_the_learned_potentials": {"cell_angstrom": [10.5, 10.5, 30.0], "elements": "O O O O O O Si O O O O Si O Si O O O O O O Si Si O O O Si O O Si Si O O Si O O O Si Si O O O Si O Si O Si O O O O O Si Si Si O O Si Si O Si O Si O Si O O O Si O O O Si O O O Hf O O O Hf Hf Hf O O O Hf Hf O O O O O O O O O O O Hf O O Hf O Hf O Hf O O Hf Hf O O Hf O O Hf Hf Hf O O O O O Hf Hf Hf O O O O O O Hf O O O Hf Hf O O Hf Hf O O Po O O O O Po O O Ga O O O Ga O Po O O O O Po Po O Po", "tags": "10001101011011010100010001101011110100110100101110011000110110110010001012112222121121221212222111111221211221212112211222212111121221121112221211111111111111111111111", "positions_angstrom": [[10.453, 5.103, 13.659], [0.661, 9.747, 8.475], [6.392, 0.08, 6.21], [7.056, 6.276, 8.1], [0.568, 3.272, 11.876], [6.601, 4.486, 10.086], [3.548, 4.322, 8.722], [9.017, 1.587, 12.088], [1.014, 5.761, 5.852], [1.743, 9.286, 10.884], [6.056, 7.552, 13.503], [2.032, 4.522, 6.151], [2.981, 7.179, 11.682], [7.653, 8.891, 9.845], [0.21, 8.219, 6.357], [8.547, 2.146, 9.738], [8.786, 9.761, 7.2], [3.395, 5.334, 9.944], [6.623, 9.384, 8.625], [3.448, 2.837, 9.369], [7.683, 5.137, 9.031], [8.87, 8.577, 14.665], [4.848, 4.446, 7.753], [6.923, 8.059, 6.275], [3.56, 4.6, 5.499], [9.913, 6.845, 9.694], [4.917, 5.351, 11.982], [0.083, 6.417, 8.264], [1.514, 10.338, 9.731], [8.781, 2.547, 8.225], [6.924, 7.988, 10.989], [2.469, 4.805, 12.536], [1.579, 7.977, 11.772], [5.857, 0.177, 13.631], [0.452, 0.403, 6.097], [0.682, 1.048, 13.205], [10.4, 6.648, 6.654], [6.131, 1.59, 6.778], [0.404, 7.11, 10.978], [1.646, 8.986, 15.978], [1.228, 3.154, 5.702], [1.114, 4.147, 13.137], [7.602, 1.926, 7.337], [0.953, 1.858, 6.663], [8.968, 8.108, 9.318], [5.069, 4.354, 6.146], [8.839, 5.694, 10.052], [6.409, 1.252, 11.077], [4.421, 2.738, 14.387], [2.431, 1.623, 7.273], [10.278, 2.245, 7.717], [0.161, 1.711, 11.839], [7.99, 1.176, 10.891], [3.51, 1.493, 8.465], [5.62, 2.829, 5.826], [5.017, 1.381, 7.931], [7.25, 7.349, 12.454], [6.36, 4.672, 11.69], [8.871, 6.285, 6.167], [3.407, 5.649, 11.528], [0.725, 1.077, 10.451], [7.275, 6.494, 6.508], [7.416, 5.722, 12.337], [2.366, 9.151, 14.55], [2.263, 4.556, 7.763], [8.531, 4.134, 8.093], [8.346, 10.16, 10.533], [10.399, 9.663, 7.03], [6.222, 5.468, 5.754], [3.064, 0.186, 9.274], [9.796, 9.875, 14.446], [7.186, 9.444, 7.089], [5.618, 10.03, 16.6], [3.995, 10.187, 24.488], [2.384, 6.476, 18.544], [7.689, 10.227, 17.477], [9.232, 2.541, 22.487], [7.492, 7.747, 24.443], [7.497, 10.19, 24.491], [5.743, 3.788, 24.071], [5.84, 2.126, 20.254], [7.494, 1.13, 22.966], [9.666, 3.884, 16.535], [0.497, 1.264, 20.868], [3.993, 2.494, 24.438], [0.415, 0.306, 18.156], [3.998, 6.375, 22.965], [9.244, 0.011, 22.677], [2.729, 3.957, 17.084], [3.992, 4.938, 24.496], [4.062, 8.944, 19.972], [2.238, 2.534, 22.486], [0.498, 4.934, 24.501], [9.24, 7.788, 22.485], [5.746, 0.012, 22.674], [6.016, 7.083, 16.076], [7.532, 2.83, 19.006], [9.636, 4.182, 20.05], [2.209, 2.204, 20.277], [7.374, 6.581, 20.82], [5.075, 3.774, 19.584], [5.747, 9.04, 24.063], [5.74, 2.538, 22.483], [7.685, 3.632, 17.223], [7.493, 4.939, 24.5], [9.217, 2.22, 20.205], [5.69, 0.634, 18.84], [0.488, 2.492, 24.441], [9.242, 3.789, 24.075], [5.646, 7.604, 20.316], [5.746, 5.259, 22.681], [1.499, 3.216, 14.462], [7.494, 6.378, 22.971], [9.647, 9.484, 17.166], [0.79, 5.92, 16.344], [2.248, 9.037, 24.064], [0.498, 6.372, 22.968], [0.461, 7.805, 17.139], [6.377, 3.334, 12.618], [2.254, 7.784, 22.479], [7.487, 2.496, 24.444], [4.002, 7.745, 24.436], [9.246, 5.262, 22.688], [2.189, 7.588, 20.175], [3.994, 1.126, 22.963], [3.941, 4.93, 18.552], [0.554, 6.605, 20.848], [9.832, 7.076, 18.559], [6.923, 8.513, 18.65], [0.503, 7.743, 24.435], [1.329, 9.021, 18.839], [2.246, 5.256, 22.678], [9.245, 9.041, 24.068], [2.573, 0.996, 18.575], [9.52, 7.354, 15.509], [0.496, 10.184, 24.494], [9.18, 6.075, 20.063], [5.602, 9.072, 14.821], [7.905, 5.471, 18.174], [2.242, 0.008, 22.675], [0.493, 1.124, 22.968], [2.244, 3.788, 24.071], [2.439, 4.057, 19.716], [5.747, 7.787, 22.479], [5.829, 5.352, 14.996], [7.544, 1.31, 20.959], [3.985, 1.419, 20.848], [3.772, 8.365, 14.65], [5.261, 6.492, 18.675], [4.091, 10.05, 18.186], [7.948, 1.531, 16.523], [1.461, 8.481, 13.32], [6.837, 6.874, 17.735], [5.662, 4.323, 16.812], [0.69, 1.169, 16.229], [8.548, 8.02, 13.159], [9.749, 5.435, 15.299], [0.483, 2.361, 18.702], [9.764, 1.362, 14.785], [3.949, 6.559, 20.838], [9.064, 0.562, 18.918], [2.915, 0.233, 14.363], [7.608, 9.15, 15.515], [0.841, 4.434, 17.93], [2.825, 2.044, 15.499], [7.78, 4.883, 15.293], [5.036, 1.68, 12.601]]}, "structure_after_r2SCAN": {"cell_angstrom": [10.5, 10.5, 30.0], "elements": "O O O O O O Si O O O O Si O Si O O O O O O Si Si O O O Si O O Si Si O O Si O O O Si Si O O O Si O Si O Si O O O O O Si Si Si O O Si Si O Si O Si O Si O O O Si O O O Si O O O Hf O O O Hf Hf Hf O O O Hf Hf O O O O O O O O O O O Hf O O Hf O Hf O Hf O O Hf Hf O O Hf O O Hf Hf Hf O O O O O Hf Hf Hf O O O O O O Hf O O O Hf Hf O O Hf Hf O O Po O O O O Po O O Ga O O O Ga O Po O O O O Po Po O Po", "tags": "10001101011011010100010001101011110100110100101110011000110110110010001012112222121121221212222111111221211221212112211222212111121221121112221211111111111111111111111", "positions_angstrom": [[10.326, 5.094, 13.473], [0.661, 9.747, 8.475], [6.392, 0.08, 6.21], [7.056, 6.276, 8.1], [0.532, 3.219, 11.786], [6.59, 4.447, 10.047], [3.548, 4.322, 8.722], [8.977, 1.557, 12.068], [1.014, 5.761, 5.852], [1.74, 9.282, 10.897], [5.84, 7.646, 13.262], [2.032, 4.522, 6.151], [2.963, 7.196, 11.682], [7.635, 8.857, 9.826], [0.21, 8.219, 6.357], [8.575, 2.076, 9.714], [8.786, 9.761, 7.2], [3.354, 5.383, 9.89], [6.623, 9.384, 8.625], [3.448, 2.837, 9.369], [7.683, 5.137, 9.031], [8.705, 8.496, 14.558], [4.848, 4.446, 7.753], [6.923, 8.059, 6.275], [3.56, 4.6, 5.499], [9.901, 6.845, 9.684], [4.829, 5.27, 11.91], [0.083, 6.417, 8.264], [1.513, 10.324, 9.731], [8.781, 2.547, 8.225], [6.856, 7.867, 10.833], [2.368, 4.812, 12.437], [1.542, 7.968, 11.772], [5.712, 0.205, 13.482], [0.452, 0.403, 6.097], [0.645, 1.032, 13.204], [10.4, 6.648, 6.654], [6.131, 1.59, 6.778], [0.399, 7.099, 10.95], [1.473, 8.871, 16.017], [1.228, 3.154, 5.702], [1.017, 4.141, 13.032], [7.602, 1.926, 7.337], [0.953, 1.858, 6.663], [8.978, 8.121, 9.301], [5.069, 4.354, 6.146], [8.82, 5.704, 10.058], [6.371, 1.307, 10.981], [4.194, 2.637, 14.183], [2.431, 1.623, 7.273], [10.278, 2.245, 7.717], [0.133, 1.66, 11.827], [7.951, 1.148, 10.869], [3.51, 1.493, 8.465], [5.62, 2.829, 5.826], [5.017, 1.381, 7.931], [7.096, 7.33, 12.349], [6.287, 4.627, 11.633], [8.871, 6.285, 6.167], [3.336, 5.66, 11.479], [0.702, 1.045, 10.429], [7.275, 6.494, 6.508], [7.279, 5.696, 12.327], [2.232, 9.012, 14.6], [2.263, 4.556, 7.763], [8.531, 4.134, 8.093], [8.257, 10.1, 10.612], [10.399, 9.663, 7.03], [6.222, 5.468, 5.754], [3.064, 0.186, 9.274], [9.564, 9.837, 14.311], [7.186, 9.444, 7.089], [5.387, 9.936, 16.44], [3.643, 9.864, 24.259], [1.937, 6.376, 18.361], [7.448, 10.006, 17.315], [8.88, 2.217, 22.258], [7.14, 7.424, 24.214], [7.145, 9.866, 24.262], [5.391, 3.465, 23.842], [5.506, 1.878, 20.058], [7.142, 0.806, 22.736], [9.495, 3.631, 16.356], [0.179, 0.958, 20.631], [3.641, 2.171, 24.209], [0.176, 0.087, 17.954], [3.646, 6.051, 22.736], [8.893, -0.313, 22.448], [2.484, 3.793, 17.097], [3.64, 4.614, 24.267], [3.742, 8.677, 19.814], [1.886, 2.211, 22.256], [0.146, 4.611, 24.271], [8.888, 7.465, 22.256], [5.395, -0.312, 22.444], [5.908, 6.826, 15.853], [7.214, 2.546, 18.776], [9.284, 3.925, 19.804], [1.877, 1.949, 20.078], [7.011, 6.271, 20.591], [4.731, 3.517, 19.351], [5.395, 8.716, 23.834], [5.388, 2.214, 22.253], [7.501, 3.387, 17.035], [7.141, 4.616, 24.271], [8.883, 1.956, 20.021], [5.413, 0.358, 18.71], [0.136, 2.169, 24.212], [8.89, 3.466, 23.846], [5.334, 7.348, 20.09], [5.394, 4.935, 22.452], [1.396, 3.274, 14.39], [7.142, 6.054, 22.741], [9.413, 9.278, 16.987], [0.547, 5.695, 16.215], [1.896, 8.713, 23.834], [0.146, 6.048, 22.739], [0.253, 7.55, 17.044], [6.273, 3.302, 12.591], [1.902, 7.46, 22.249], [7.135, 2.173, 24.214], [3.65, 7.422, 24.207], [8.894, 4.939, 22.459], [1.813, 7.442, 20.041], [3.642, 0.802, 22.734], [3.502, 4.83, 18.697], [0.212, 6.331, 20.631], [9.496, 6.856, 18.361], [6.603, 8.278, 18.472], [0.151, 7.419, 24.206], [0.985, 8.847, 18.783], [1.894, 4.933, 22.449], [8.893, 8.718, 23.839], [2.351, 0.748, 18.293], [9.383, 7.246, 15.337], [0.144, 9.86, 24.265], [8.841, 5.823, 19.863], [5.365, 9.06, 14.634], [7.624, 5.212, 18.0], [1.891, -0.315, 22.445], [0.142, 0.801, 22.739], [1.892, 3.465, 23.842], [1.996, 3.86, 19.714], [5.395, 7.464, 22.249], [5.764, 5.098, 14.788], [7.209, 1.029, 20.728], [3.651, 1.133, 20.62], [3.606, 8.166, 14.689], [4.955, 6.253, 18.429], [3.852, 9.794, 18.023], [7.843, 1.291, 16.274], [1.348, 8.414, 13.323], [6.569, 6.628, 17.553], [5.616, 3.913, 16.399], [0.503, 1.049, 16.082], [8.401, 7.967, 13.041], [9.563, 5.299, 15.108], [0.246, 2.143, 18.529], [9.552, 1.288, 14.715], [3.597, 6.203, 20.545], [8.796, 0.349, 18.705], [2.862, 0.053, 14.443], [7.371, 8.988, 15.362], [0.53, 4.208, 17.805], [2.628, 2.005, 15.373], [7.721, 4.69, 15.049], [4.918, 1.678, 12.431]]}, "run_times": ["melt and quench of 2 cells with the learned potential PET-MAD, 64 runs (167 atoms): 2,151 to 11,276 s each on 4 vCPUs (AMD EPYC, Intel Xeon).", "r²SCAN relaxation, 127 runs (167 atoms): 520 to 3,984 s each on 16 vCPUs (AMD EPYC, Intel Xeon).", "HSE06 single point, 4 runs (167 atoms): 663 to 1,108 s each on 16 vCPUs (AMD EPYC, Intel Xeon)."]}